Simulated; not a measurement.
{"formula": "NaRuF6", "space_group": "R-3", "property": "band gap", "method": {"name": "HSE06, without phonons or spin–orbit coupling", "program": "dft", "known_error": "In our one test on a magnet of a 4d or 5d metal HSE06's gap was about 2 eV wider than the measured one, and in 44 magnetic insulators of 3d metals it missed by 0.7 eV on average."}, "notes": ["Whether the gap is direct is judged in the zone of the magnetic cell, which is twice as large as the crystal's primitive cell and folds its bands.", "Excitations within a partly filled d shell can absorb light far below this gap.", "The remaining notes are on the crystal's structure and ground state.", "r²SCAN can choose the wrong magnetic order, or give one to a crystal that really has none."], "caution": "The crystal's structure or ground state is in some doubt; see the notes after the results.", "values": {"band_gap_eV": 3.8, "gap_type": "indirect, but nearly direct", "least_direct_gap_eV": 3.82}, "structure": {"cell": {"a": 5.233, "c": 14.731}, "sites": [["Na", "3a", 0, 0, 0], ["Ru", "3b", 0, 0, 0.5], ["F", "18f", -0.0119, 0.2843, 0.4264]], "relaxed_in": "r²SCAN", "starting_structure": "a guess, made by putting other elements into another crystal's structure, and relaxing or resizing it with learned potentials"}, "ground_state": {"method": "r²SCAN", "program": "dft", "energy_above_hull_meV_per_atom": 0, "band_gap_eV": 2.15, "magnetic_order": "antiferromagnetic"}, "notes_on_the_results": {"notes": ["The remaining notes are on the crystal's structure and ground state.", "The ground state leaves out spin–orbit coupling, which is strong on Ru, and can change or remove the moments, and with them the order and any gap."]}, "run_times": {"this_property": ["HSE06 single point with band energies (16 atoms, 36 k-points, bands at 8 k-points, spin-polarised): 43 s on 16 vCPUs (AMD EPYC)."]}}